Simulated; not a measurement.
{"property": "capture of carriers at a defect's level", "host": "Hf₀.₅Zr₀.₅O₂ in hafnia's polar orthorhombic form, with Hf and Zr in alternate (001) planes", "formula": "HfZrO4", "space_group": "Pc", "defect": "Al on a site of Hf next to Mg on a site of Hf", "symbol": "Al_Hf–Mg_Hf", "level": "(0/-1)", "method": "Every value is calculated by DFT, and not measured, in our plane-wave PAW DFT code. Each is under its method's name: the screened hybrid HSE06; DD-r²SCAN, which is r²SCAN with a share of 1/ε∞ = 0.205 of unscreened exact exchange; the middle-range hybrid HISS; or plain r²SCAN, whose gap is too narrow. The cell has 144 sites, on r²SCAN's lattice, with one mean-value k-point and smooth cutoffs centred on 510 eV (HSE06 and HISS) and 540 eV (DD-r²SCAN and r²SCAN). Each charge's start came from a search of many sites, shapes and spins in r²SCAN and HSE06, on an earlier build. HSE06 relaxed those starts. To find two states that a downhill path joins, one charge's structure is then given the other charge and relaxed. Each method relaxed both states at those spins, and followed each along the line through the minima, with closed shells kept unpolarised. Lower electronic states were searched for at both minima's structures, and not at the other points. The points take a looser SCF tolerance than the default, which moved a test's energy by under 0.2 meV. Where the carrier leaves its orbital on the defect, the difference of the two curves is extended as a straight line. Levels have Kumagai and Oba's correction (Phys. Rev. B 89, 195205), and count from that method's own band edges. The ions beyond the cell are added, as a second vibration that a point charge displaces, to the relaxation energies, Huang–Rhys factors, light, barriers and cross-sections. Cross-sections follow Alkauskas, Yan and Van de Walle (Phys. Rev. B 90, 075202), on each method's anharmonic curves. All take HSE06's electron–phonon coupling with the bands within 26 meV of the edge, uncorrected for the cell's charge, and a point charge's Sommerfeld factor at HSE06's harmonic mean mass. That analysis is by our own code. There is no spin–orbit coupling, dispersion term, vibrational entropy or narrowing of the gap by vibrations.", "lab_check": {"result": "This kind missed most of the marks that were set before it was compared with measurements. Only its levels passed. The figures are HSE06's, mostly for Si, Ge and GaN, and no gate oxide or silicon nitride was checked.", "levels": "Passed in HSE06 and DD-r²SCAN, and missed in the other two. 55 of 57 were found, and missed by 0.13 eV on average (10% of the gap), and by up to 0.67. DD-r²SCAN's missed by 0.13, HISS's by 0.18 and r²SCAN's by 0.28. Differences within a host missed by 0.14 eV, which is 90% of their mean size, though those over 0.2 eV had the right sign in 93% of pairs. The only three in oxides (Ga₂O₃ and ZnO) were all about 0.4 eV too shallow (34 to 71% of their depth). HSE06's gaps of GaN and AlN are 8% too narrow, and the other hybrids' 5 to 16% too wide. Oxides' gaps may be further off.", "relaxation_energies": "Missed. 20 were too large by 0.17 eV on average (53% of the measured mean), as an offset and not a factor, and the other hybrids' were larger still. In GaN about 0.07 eV of that comes from how the measured ones are defined. Changes within a host were good to 28%, and those over 0.1 eV had the right sign in 96% of pairs. Ten phonon energies were 37% too low, largely as they leave out the ions beyond the cell.", "light": "Missed. All 16 energies were too low, by 0.45 eV on average (17%; DD-r²SCAN's missed by 12% and HISS's by 11%) and by up to 1.3 in ZnO, though changes over 0.2 eV within a host all had the right sign. Ten widths in GaN were within 11% on average, but their order was unreliable.", "cross_sections": "Missed badly. 30 of 44 got a value. The 16 that release under three times their relaxation energy were off by a median factor of 10, and by up to 10⁵. The other 14 were off by a median factor of about 6,000, and by up to 10¹⁰ or more, nearly all too low, as were all 7 at attractive centres.", "barriers": "Missed. The cross-sections' own had a value for only 11, which missed by 0.02 eV on average, or as much as their size. Of the 16 classical barriers on the curves, 8 were under 0.1 eV, and the rest were 0.12 to 2.3 eV. So a high barrier or a small cross-section here doesn't show that the real capture is slow."}, "known_error": "A random sample, of 69 levels of 25 defects, was repeated in HSE06 in a cell about twice as large, at one k-point. In gaps over 2 eV the levels moved by 0.3% of the gap on average, the relaxation energies by 1.5% of their mean and the barriers by 5% of theirs. In narrower gaps those were 1.3%, 7% and 27%, the last mostly in a few cases. Cross-sections typically moved under twofold, but at worst by over 10⁵ (in Ge). By the later, fuller set of those repeats, about one in nine distances between the minima, and one in seven Huang–Rhys factors, moved by 10% or more. Searching 26 crossings in all coordinates changed their barriers by about 20% of their mean, and lowered 5 by over 0.1 eV. In a small cell, VASP's HSE06 repeated 172 sums of the two relaxation energies to 0.3% of their mean in the wider gaps, and to 0.5% in the narrower. In one more it ended in another electronic state, and was 55% higher. A barrier that rests on an extended curve is rough. Searching 61 defects again, with three times the random moves, found a lower state at 7 of their 183 stable charges (4%).", "definitions": "Q is the mass-weighted distance along the straight line from the higher charge's minimum (x = 0) to the lower's (x = 1). A charge's relaxation energy is its energy at the other's structure above its own minimum. Its phonon energy is from the cell's curvature along Q about that minimum, and its Huang–Rhys factor counts the phonons in its relaxation. A barrier on the curves is the least classical energy at which the two states meet, with the carrier at its band's edge. Tunnelling or a crossing off the line can make a real activation energy far lower, and a repulsive centre's field adds to it. Marcus's is (released − λ)²/4λ, for the mean relaxation energy λ, where the two are within twofold. A capture is inverted if it releases more than the final charge's relaxation energy. Light's energies are vertical ones, between the level and that band's edge. They're given where they lie in the gap and both charges keep the carrier on the defect, and don't show that it glows. A width is at half height, for a Gaussian. It takes one vibration along the line for all those in the cell, and so is narrower than they would give wherever soft and stiff ones both take part. A cross-section is for direct capture by many phonons alone, into one final structure, and is the coefficient over √(3kT/m), with the density-of-states mass. It leaves out capture through excited or hydrogen-like states, other vibrations, Auger capture and light, so a real one can be far larger. The carrier is taken to be in its band, though many oxides trap holes by themselves. A host's atom between the sites, with an empty site beside it, has sometimes just swung aside by about 1 Å, with its bonds whole. A small v is a vacancy.", "notes_with_values_in_HSE06_unless_they_name_another_method": ["In this host HSE06 traps a hole with no defect, about 0.35 eV from its band's edge. So a defect binds one only by as much as its level is deeper than that.", "Some of these results are doubtful; see the notes after them."], "band_gap_eV": {"HSE06": 5.62, "DD-r²SCAN": 6.33, "HISS": 6.49, "r²SCAN": 4.47}, "level_above_valence_band_eV": {"HSE06": 0.96, "DD-r²SCAN": 1.4, "HISS": 1.56, "r²SCAN": 0.24}, "distance_between_the_minima_u½Å": {"HSE06": 2.98, "DD-r²SCAN": 3.03, "HISS": 3.09, "r²SCAN": 2.65}, "longest_move_of_an_atom_Å": {"HSE06": 0.18, "DD-r²SCAN": 0.19, "HISS": 0.2, "r²SCAN": 0.15}, "part_of_each_relaxation_energy_from_ions_beyond_the_cell_eV": 0.29, "states": [{"charge": 0, "net_spin_μB": 1, "structure_in_HSE06": "One O lies between the sites, with 1 O at 1.46 Å, 1 Al at 1.87 Å and 1 Zr at 2.36 Å. One Al lies 0.46 Å from a 7-fold site of Hf, with 6 O at 1.82 to 2.25 Å. One Mg lies on a 7-fold site of Hf, with 6 O at 1.98 to 2.34 Å. A 3-fold site of O is empty, 1.05 Å from the O, 2.44 Å from the Al and 2.34 Å from the Mg.", "relaxation_is_a_rough_one_from_an_extended_curve_in": "HSE06, DD-r²SCAN and r²SCAN", "relaxation_energy_eV": {"HSE06": 1.27, "DD-r²SCAN": 1.4, "HISS": 1.55, "r²SCAN": 0.84}, "phonon_energy_meV": {"HSE06": 31, "DD-r²SCAN": 32, "HISS": 33, "r²SCAN": 29}, "Huang_Rhys_factor": {"HSE06": 35.0, "DD-r²SCAN": 39.0, "HISS": 42.0, "r²SCAN": 23.0}}, {"charge": -1, "net_spin_μB": 0, "structure_in_HSE06": "One O lies between the sites, with 1 O at 1.46 Å, 1 Al at 1.87 Å and 1 Zr at 2.37 Å. One Al lies 0.47 Å from a 7-fold site of Hf, with 6 O at 1.82 to 2.25 Å. One Mg lies on a 7-fold site of Hf, with 6 O at 2.01 to 2.34 Å. A 3-fold site of O is empty, 1.06 Å from the O, 2.44 Å from the Al and 2.32 Å from the Mg.", "relaxation_energy_eV": {"HSE06": 1.43, "DD-r²SCAN": 1.49, "HISS": 1.58, "r²SCAN": 1.2}, "phonon_energy_meV": {"HSE06": 36, "DD-r²SCAN": 36, "HISS": 37, "r²SCAN": 35}, "Huang_Rhys_factor": {"HSE06": 36.0, "DD-r²SCAN": 37.0, "HISS": 39.0, "r²SCAN": 29.0}}], "electron_capture": {"reaction": "Al_Hf–Mg_Hf(0) + e⁻ → Al_Hf–Mg_Hf(-1)", "centre": "neutral", "energy_released_eV": {"HSE06": 4.66, "DD-r²SCAN": 4.93, "HISS": 4.93, "r²SCAN": 4.22}, "barrier_on_the_curves_eV": {"DD-r²SCAN": "over 2.5"}, "Marcus's_barrier_eV": {"HSE06": 2.02, "DD-r²SCAN": 2.11, "HISS": 1.82, "r²SCAN": "over 2.5"}, "emitted_light_eV": {"HSE06": 3.22, "DD-r²SCAN": 3.44, "HISS": 3.36, "r²SCAN": 3.02}, "its_width_at_0_K_eV": {"HSE06": 0.57, "DD-r²SCAN": 0.57, "HISS": 0.59, "r²SCAN": 0.55}, "absorbed_light_that_frees_the_carrier_eV": {"HISS": 6.48}, "doubts_on_the_cross_section": "In HSE06 the capture releases over three times its relaxation energy, where one vibration gives far too little, and other routes usually take over.", "direct_multiphonon_cross_section_at_300_K_cm²": {"HSE06": "under 1e-24", "DD-r²SCAN": "under 1e-24", "HISS": "under 1e-24", "r²SCAN": "under 1e-24"}, "in_HSE06": {"coupling_eV_per_u½Å": 0.0098, "coupling_taken_at": "Al_Hf–Mg_Hf(0)", "Sommerfeld_factor_at_300_K": 1.0}}, "hole_capture": {"reaction": "Al_Hf–Mg_Hf(-1) + h⁺ → Al_Hf–Mg_Hf(0)", "centre": "attractive", "energy_released_eV": {"HSE06": 0.96, "DD-r²SCAN": 1.4, "HISS": 1.56, "r²SCAN": 0.24}, "barrier_rests_on_an_extended_curve_in": "HSE06, DD-r²SCAN and r²SCAN", "barrier_on_the_curves_eV": {"HSE06": 0.02, "DD-r²SCAN": 0.0, "HISS": 0.0}, "Marcus's_barrier_eV": {"HSE06": 0.03, "DD-r²SCAN": 0.0, "HISS": 0.0, "r²SCAN": 0.15}, "absorbed_light_that_frees_the_carrier_eV": {"HSE06": 2.39, "DD-r²SCAN": 2.89, "HISS": 3.14, "r²SCAN": 1.45}, "doubts_on_the_cross_section": "A value over 1.7e-14 cm² passes what s-wave scattering allows at 300 K, so it only shows that the capture is very fast.", "direct_multiphonon_cross_section_at_300_K_cm²": {"HSE06": 8.5e-14, "DD-r²SCAN": 1.9e-13, "HISS": 1.9e-13, "r²SCAN": 2e-15}, "its_range_among_the_hybrids_in_decades": 0.3, "in_HSE06": {"coupling_eV_per_u½Å": 0.028, "coupling_taken_at": "Al_Hf–Mg_Hf(0)", "Sommerfeld_factor_at_300_K": 9.0, "coefficient_at_300_K_cm³_per_s": 6.3e-07, "cross_section_cm²": {"150 K": 1.6e-13, "450 K": 5.7e-14}, "its_activation_energy_near_300_K_eV": -0.02}}, "agreement_between_methods": {"the_level_lies": {"in the gap's lower half": "HSE06, DD-r²SCAN, HISS and r²SCAN"}, "the_lower_barrier_on_the_curves_is": {"the hole's": "HSE06, DD-r²SCAN, HISS and r²SCAN"}, "the_electron's_capture_is": {"inverted": "HSE06, DD-r²SCAN, HISS and r²SCAN"}, "the_hole's_capture_is": {"not inverted": "HSE06 and r²SCAN", "inverted": "DD-r²SCAN and HISS"}, "range_of_λ_among_the_hybrids_as_percent_of_its_mean": 14}, "atoms_in_HSE06": {"orbital_that_takes_the_carrier": "By Löwdin's projections at x = 0.5 and one k-point, which can make like atoms differ, it has 73% on O8 (mostly p), and 3% on the half of the atoms that is furthest from the defect.", "bonds_and_near_distances_that_change_most_Å_from_0_to_-1": ["O8–Hf1 2.368 → 2.127", "Zr2–O8 2.273 → 2.058", "Zr2–O13 2.215 → 2.390", "O11–Mg1 2.139 → 2.305", "Hf1–O14 2.065 → 2.158", "O15–Hf1 2.259 → 2.342"], "columns": "atom | place at x = 0, in Å from the defect's middle | move to x = 1, in Å | moments at x = 0 and 1, in μB | Bader charges likewise", "nearest_atoms": ["O1 | 0.91 -0.12 -0.53 | -0.01 -0.01 0.00 | 0.00 0.00 | -0.80 -0.80", "Al1 | 1.02 -1.62 0.58 | 0.00 -0.01 0.01 | 0.00 0.00 | 2.59 2.58", "Mg1 | -1.87 1.46 0.42 | -0.10 -0.14 -0.06 | 0.01 0.00 | 1.76 1.77", "O2 | 2.37 -0.23 -0.54 | 0.00 0.00 0.00 | 0.00 0.00 | -0.81 -0.81", "O3 | -0.42 -2.41 1.39 | 0.00 -0.01 0.00 | 0.00 0.00 | -1.49 -1.50", "O4 | 2.13 -2.76 1.54 | 0.00 0.00 0.01 | 0.00 0.00 | -1.47 -1.48", "O5 | 1.39 -0.46 2.05 | 0.00 0.00 0.00 | 0.00 0.00 | -1.46 -1.46", "O6 | -3.25 2.34 1.54 | -0.01 -0.02 -0.02 | 0.00 0.00 | -1.42 -1.42", "O7 | 1.80 -2.66 -0.92 | 0.01 -0.01 0.00 | 0.00 0.00 | -1.47 -1.47", "O8 | -2.57 -0.27 -0.50 | -0.08 -0.11 -0.01 | 0.83 0.00 | -0.86 -1.43", "O9 | -1.22 0.27 2.02 | -0.01 0.01 0.04 | 0.02 0.00 | -1.38 -1.38", "O10 | -0.68 2.46 -1.01 | -0.03 -0.03 0.00 | 0.00 0.00 | -1.45 -1.44", "O11 | -0.54 2.70 1.55 | -0.01 -0.01 0.00 | 0.00 0.00 | -1.41 -1.39", "Zr1 | 0.58 1.32 -2.36 | -0.01 0.00 0.00 | 0.00 0.00 | 2.74 2.73", "Zr2 | -2.10 -1.43 -2.39 | -0.05 0.07 0.14 | 0.00 0.00 | 2.72 2.72", "O12 | -5.27 0.28 -0.49 | -0.07 0.02 0.00 | 0.03 0.00 | -1.37 -1.39", "Hf1 | -4.49 -1.41 0.29 | 0.11 0.06 -0.04 | 0.00 0.00 | 2.77 2.77", "O13 | -0.53 -2.40 -3.61 | 0.02 -0.02 0.00 | 0.00 0.00 | -1.39 -1.39", "O14 | -5.80 -2.42 1.53 | 0.02 0.02 -0.02 | 0.00 0.00 | -1.38 -1.39", "O15 | -6.07 -2.39 -1.00 | 0.02 0.00 -0.03 | 0.00 0.00 | -1.39 -1.39"]}, "curves_in_HSE06": {"columns": "x | Q in u½Å | the cell's energy in eV above its own minimum, of Al_Hf–Mg_Hf(0) | of Al_Hf–Mg_Hf(-1). Brackets mark a point that the curve leaves out, as one charge's electrons are changing their state there or before it, and a dash one that wasn't obtained.", "points": ["-1.58 | -4.71 | 2.611 | 6.625", "-1.16 | -3.47 | 1.405 | 4.780", "-0.76 | -2.28 | 0.601 | 3.276", "-0.37 | -1.10 | 0.140 | 2.057", "0.00 | 0.00 | 0.000 | 1.148", "0.25 | 0.75 | 0.065 | 0.669", "0.50 | 1.49 | 0.256 | 0.309", "0.75 | 2.24 | 0.561 | 0.081", "1.00 | 2.98 | (0.887) | 0.000", "1.33 | 3.98 | (1.064) | 0.160", "1.64 | 4.89 | – | 0.624", "1.93 | 5.77 | – | 1.427", "2.22 | 6.64 | – | 2.632"]}, "host_crystal": {"primitive_cell_Å": ["0.0000 5.0511 0.0000", "-0.0077 0.0000 5.0781", "5.2654 0.0000 -0.0080"], "supercell_matrix": [[-2, 1, -1], [1, -2, -1], [-1, -2, 1]], "nearest_image_Å": 12.5, "means_over_directions_in_r²SCAN": {"optical_permittivity": 4.88, "static_permittivity": 23.6, "mean_longitudinal_optical_phonon_meV": 83}, "masses_of_one_band_and_valley_in_HSE06": {"electron": {"density_of_states": 1.8, "harmonic_mean": 1.8}, "hole": {"density_of_states": 2.5, "harmonic_mean": 1.7}}}, "notes_on_the_results": {"notes_with_values_in_HSE06_unless_they_name_another_method": ["This Al_Hf–Mg_Hf(0) lies 0.13 eV above the lowest that was found at that charge, and so is metastable. The level between the two charges' lowest states is at 1.09 eV from the valence band's edge."]}, "run_times": ["HSE06 relaxation and search for lower electronic states in our DFT code, 4 runs (144 atoms): 29 to 58 s each on one H100.", "HSE06 in our DFT code: both charges' relaxations, the points of both curves, and the searches for lower electronic states (144 atoms): 240 s on one H100.", "HSE06 relaxation of the perfect supercell, and band edges in the primitive cell, in our DFT code (144 atoms): 24 s on one H200.", "HSE06 electron–phonon couplings with the band edges in our DFT code (144 atoms): 140 s on one H100.", "DD-r²SCAN in our DFT code: both charges' relaxations, the points of both curves, and the searches for lower electronic states (144 atoms): 270 s on one H100.", "DD-r²SCAN relaxation of the perfect supercell, and band edges in the primitive cell, in our DFT code (144 atoms): 24 s on one H200.", "HISS in our DFT code: both charges' relaxations, the points of both curves, and the searches for lower electronic states (144 atoms): 321 s on one H100.", "HISS relaxation of the perfect supercell, and band edges in the primitive cell, in our DFT code (144 atoms): 34 s on one H200.", "r²SCAN in our DFT code: both charges' relaxations, the points of both curves, and the searches for lower electronic states (144 atoms): 1,318 s on 32 vCPUs (AMD EPYC 9755).", "r²SCAN relaxation of the perfect supercell, and band edges in the primitive cell, in our DFT code (144 atoms): 17 s on 32 vCPUs (AMD EPYC)."]}